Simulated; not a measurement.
{"formula": "BaSn2S5", "space_group": "Pccn", "property": "the band gap in LAK, TASK, mTASK or HLE17, semilocal stand-ins for a hybrid", "method": {"name": "a meta-GGA made for gaps, starting from the crystal as relaxed in r²SCAN+rVV10", "program": "VASP 6.6.1", "settings": {"functional": "LAK"}, "run_in": "LAK", "in_general": "Each meta-GGA is self-consistent on the ground state's structure and magnetic order, without spin–orbit coupling. Against measured gaps, our mean signed errors for s–p semiconductors and for insulators over 4.5 eV were: TASK +0.1 and −0.5 eV, mTASK +0.4 and +0.5, LAK −0.2 and −2.4, HLE17 −0.3 and −1.7, and r²SCAN −0.6 and −2.5. All were low for oxides with empty d shells, and TASK averaged −0.7 in oxides and fluorides. VASP gives the levels, and our own scripts find the band edges. Any check in GPAW calls Libxc through a wrapper of our own for LAK and HLE17, and makes some of its PAW files afresh."}, "structure": {"cell": {"a": 6.673, "b": 10.693, "c": 11.352}, "sites": [["Ba", "4c", 0.25, 0.25, 0.1979], ["Sn", "8e", 0.2463, 0.5597, 0.4716], ["S", "4d", 0.25, 0.75, 0.3438], ["S", "8e", 0.0499, 0.5287, 0.6505], ["S", "8e", 0.0708, 0.1357, 0.4364]], "relaxed_in": "r²SCAN+rVV10", "starting_structure": "a measured one from the Crystallography Open Database"}, "values": {"band_gap_in_LAK_in_eV": 2.37, "excess_of_the_least_direct_gap_over_the_band_gap_in_LAK_in_eV": 0.06}, "notes_on_the_results": {"notes": ["Band gap in LAK, by VASP, on the structure that r²SCAN+rVV10 gave: 2.37 eV, indirect, from a point near k = (0, 0, 0.39) to Γ. At their nearest, the two edges' k-points lie 0.22 Å⁻¹ apart. The least direct gap is 2.43 eV, at a point near k = (0, 0, 0.24). Here k is in the reciprocal axes of the conventional cell.", "Band gap in r²SCAN+rVV10 itself, by our DFT code in the ground state: 1.97 eV, indirect, from a point near k = (0, 0, 0.39) to Γ."]}, "run_times": {"this_calculation": ["VASP, LAK ground state and band-edge search (32 atoms, 12 k-points): 35 min on 16 vCPUs (Intel Xeon)."]}}